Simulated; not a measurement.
{"formula": "SrCaCdP2", "space_group": "Cmc2_1", "property": "electric field gradients and quadrupole couplings", "method": {"name": "r²SCAN+rVV10", "program": "dft", "known_error": "In our tests on 74 crystals, 83 quadrupole couplings of various elements lay typically 10% from the measured ones, and within 25% four times in five, though small ones can be far off."}, "notes": ["The gradients are for atoms at rest. Vzz is the tensor's principal value of largest size. A coupling is the size of eQVzz/h, for the isotope's tabulated quadrupole moment Q (Stone, IAEA, INDC(NDS)-0833, 2021). A site's number counts its element's sites in the structure's order.", "The remaining notes are on the crystal's structure and ground state.", "The gap in r²SCAN+rVV10 is typically 20 to 30% too narrow, by our tests."], "values": {"sites": {"Sr": {"Vzz_1e21_V_per_m2": 4.21, "asymmetry": 0.15, "isotope": "87Sr", "quadrupole_coupling_size_MHz": 31.0, "highest_NQR_line_MHz": 5.16}, "Ca": {"Vzz_1e21_V_per_m2": 1.36, "asymmetry": 0.25, "Vzz_axis": "at 13° to its shortest bond (to P)", "isotope": "43Ca", "quadrupole_coupling_size_MHz": 1.34, "highest_NQR_line_MHz": 0.285}, "Cd": {"Vzz_1e21_V_per_m2": 6.86, "asymmetry": 0.49}, "P1": {"Vzz_1e21_V_per_m2": -4.72, "asymmetry": 0.22}, "P2": {"Vzz_1e21_V_per_m2": 4.99, "asymmetry": 0.57}}}, "structure": {"cell": {"a": 4.261, "b": 16.731, "c": 6.913}, "sites": [["Sr", "4a", 0, 0.199, 0], ["Ca", "4a", 0, 0.0296, 0.3184], ["Cd", "4a", 0, 0.4023, 0.1529], ["P", "4a", 0, 0.1727, 0.5435], ["P", "4a", 0, 0.4416, 0.5287]], "relaxed_in": "r²SCAN+rVV10", "starting_structure": "a calculated one, made by putting other elements into a structure from the Materials Project or the Crystallography Open Database and relaxing it with the learned potential PET-OMat"}, "ground_state": {"method": "r²SCAN+rVV10", "program": "dft", "energy_above_hull_meV_per_atom": 0, "magnetic_order": "none"}, "run_times": {"this_property": ["r²SCAN+rVV10 single point with electric field gradients (10 atoms, 162 k-points): 31 s on 4 vCPUs (AMD EPYC)."]}}